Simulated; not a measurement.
{"formula": "Ba3Au4", "space_group": "Cmcm", "property": "orbital make-up of the electronic states", "method": {"name": "r²SCAN, with Löwdin's projections of the states", "program": "our DFT code", "known_error": "In our tests on 61 crystals, our DFT code and VASP agreed within 0.05 eV on a centre and 1 point on a share nine times in ten, but another choice of orbitals often changes a share by 10 to 60% of itself, and typically moves a centre by 0.1 eV, or by 0.3 for an early metal's d and 0.7 for a metal's p."}, "notes": ["Our DFT code projects the states on free atoms' orbitals, made orthogonal by Löwdin's method, and our own script averages over energy, so counts and shares are approximate.", "A shell's centre is the mean energy of the middle 80% of its filled states, over all its element's atoms, and its marks are the means around their 10% and 90% points. Its count includes its share of the bonds, so a formally empty shell has one too.", "Energies are from the Fermi level, and states are counted down to −12 eV, or −17 for Ba 5p. A shell may have gaps between its marks, so its centre is a mean and needn't be a level. Weight in a distant band can pull a mark far out, and the centre too.", "Densities of states are of both spins, and are converged to about 5%, except beside narrow peaks and in dips. Those at the Fermi level are averaged over about 0.1 eV, so beside a steep edge they take in its tail.", "The rest of the states lies in shells that aren't named, such as most elements' outer s, or in no orbital, as between the atoms. Most metals' empty p shells aren't projected on, so their neighbours' counts and shares take in part of that weight.", "The empty d shell of Ba is projected on for the shares, and not for the counts.", "The d shell of Ba is wide enough to take in part of the neighbours' states, so its weight at the Fermi level can be too high.", "These states are calculated without spin–orbit coupling, which would split Au 5d and Ba 5p."], "caution": "The crystal's structure or ground state is in some doubt; see the notes after the results.", "values": {"filled_shells": {"Ba 5p": {"electrons_per_atom": 6.0, "centre_eV": -14.19, "lower_mark_eV": -14.4, "upper_mark_eV": -14.0}, "Au 5d": {"electrons_per_atom": 9.8, "centre_eV": -4.49, "lower_mark_eV": -5.2, "upper_mark_eV": -3.6}}, "states_at_the_fermi_level_per_eV_per_atom": 0.62, "mean_states_per_eV_per_atom_in_ranges_from_the_fermi_level": {"−1.5 to 0 eV": 0.27, "−0.3 to 0 eV": 0.5, "0 to 0.3 eV": 0.55, "0 to 1.5 eV": 0.78}, "shares_at_the_fermi_level_percent": {"Ba 5d": 62, "Au 5d": 4, "the rest": 35}, "states_at_the_fermi_level_per_eV_per_atom_of_its_element": {"Ba 5d": 0.89, "Au 5d": 0.04}}, "structure": {"cell": {"a": 4.523, "b": 11.692, "c": 16.266}, "sites": [["Ba", "4c", 0, 0.0571, 0.25], ["Ba", "8f", 0, 0.3283, 0.0961], ["Au", "4a", 0, 0, 0], ["Au", "4c", 0, 0.7714, 0.25], ["Au", "8f", 0, 0.3887, 0.6021]], "relaxed_in": "r²SCAN", "starting_structure": "a calculated one from the Alexandria database"}, "ground_state": {"method": "r²SCAN", "program": "our DFT code", "energy_above_hull_meV_per_atom": 40, "magnetic_order": "none"}, "notes_on_the_results": {"notes": ["Within 1.5 eV of the Fermi level the density of states, per eV and atom and averaged over about 0.1 eV, is highest (1.08) at +1.00 eV. Within 1.5 eV of the Fermi level it is lowest (0.12) at −0.90 eV.", "The remaining notes are on the crystal's structure and ground state.", "Another structure of this formula, one built by analogy with a form of Ba₃PdAu₃, in space group Immm, lies 38 meV per atom below the crystal."]}, "run_times": {"this_property": ["Our DFT code, r²SCAN single point with density of states, 2 runs (14 atoms, 243 k-points, 1,024-point k-mesh for the density of states): 2.4 min each on 16 vCPUs (Intel Xeon).", "Of these, the runs added for the analysis of the shells (methods run: r²SCAN) used 38 vCPU-minutes.", "Of these, the runs added for the analysis of the Fermi level (methods run: r²SCAN) used 38 vCPU-minutes.", "A calculation may also rest on runs that weren't added for it."]}}